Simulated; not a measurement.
{"formula": "Nb2MnCo3", "space_group": "P6_3/mmc", "property": "magnetic moments under pressure", "method": {"name": "r²SCAN, from cells of slightly less and more volume with the shape and atoms relaxed, at 0 K", "program": "dft", "known_error": "In our tests of r²SCAN on three strongly magnetic metals, the net moment's fall with pressure was within 12% of the measured one in two of them, but three times too small in YFe₂, and in 29 crystals whose d ln m/d ln V was 1 or more, another meta-GGA found no magnetic order in half, and typically differed by a factor of two in the rest."}, "notes": ["The remaining notes are on the crystal's structure and ground state.", "r²SCAN puts the magnetic metals Cr, Fe and Co too low in energy beside many of their compounds, so one that has been made can seem unstable, most of all where that element is among its competing phases.", "A non-collinear magnetic order, of which none was calculated, may be lower.", "r²SCAN can give a metal moments that are too large, or that the real one lacks, and can choose the wrong order."], "caution": "The crystal's structure or ground state is in some doubt; see the notes after the results.", "structure": {"cell": {"a": 4.885, "c": 7.667}, "sites": [["Nb", "4f", "1/3", "2/3", 0.0557], ["Mn", "2a", 0, 0, 0], ["Co", "6h", 0.829, 0.658, 0.25]], "relaxed_in": "r²SCAN", "starting_structure": "a calculated one from the Alexandria database"}, "values": {"log_moment_slope_with_log_volume": 2.85, "hydrostatic_bulk_modulus_GPa": 157}, "ground_state": {"method": "r²SCAN", "program": "dft", "energy_above_hull_meV_per_atom": 119, "magnetic_order": "antiferromagnetic"}, "notes_on_the_results": {"notes": ["With 2% less and more volume (steps of 0.02 in ln V), and the shape and atoms relaxed, in the same magnetic order, the pressure changes by +3.22 and −3.04 GPa, which is a bulk modulus of 157 GPa. Each 1% of volume changes a by 0.33% and c by 0.34%.", "The integral of the spin density's size, which is 1.34 μB per atom, changes by −6.16% when squeezed and by +5.23% when stretched, so d ln m/d ln V is 2.85.", "The remaining notes are on the crystal's structure and ground state.", "In its magnetic order, a distortion strains the crystal by up to 1.0%, which is averaged out in the structure that is given."]}, "run_times": {"this_property": ["r²SCAN relaxation in a fixed cell, 6 runs (24 atoms, 280 k-points, spin-polarised): from 87 s (2 steps) to 5.1 min (4 steps) on 16 vCPUs (Intel Xeon), summing to 17 min."]}}